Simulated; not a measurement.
{"formula": "Sr4Bi2O9", "space_group": "P2_1/c", "property": "point defect", "of": {"defect": "La on Sr's site", "site": ["Sr", "4e", 0.1592, 0.001, 0.6673]}, "method": {"name": "HSE06 supercell at one k-point, with the atoms held where r²SCAN left them after a search in PBEsol, and corrected for its size", "program": "VASP 6.6.1, with our DFT code for the band gap and the permittivities, and pydefect 0.10.1 for the correction"}, "notes": ["Only the nearest neighbours are listed, so longer bonds may be left out.", "The remaining notes are on the crystal's structure and ground state.", "The gap in r²SCAN is typically 20 to 30% too narrow, by our tests."], "caution": "Some of these results are doubtful; see the notes after them.", "values": {"host_band_gap_eV": 2.36, "stable_charges": [1, 0], "further_charges_may_be_stable": true, "transition_levels": [{"charges": "+1/0", "above_valence_band_eV": null, "below_conduction_band_eV": null}]}, "structure": {"cell": {"a": 8.45, "b": 6.124, "c": 19.716, "beta": 114.96}, "sites": [["Sr", "4e", 0.0718, 0.0525, 0.8293], ["Sr", "4e", 0.1592, 0.001, 0.6673], ["Sr", "4e", 0.2499, 0.5528, 0.0097], ["Sr", "4e", 0.4177, 0.0477, 0.1667], ["Bi", "2a", 0, 0, 0], ["Bi", "2b", 0.5, 0, 0], ["Bi", "4e", 0.3303, 0.5069, 0.8376], ["O", "4e", 0.0912, 0.2107, 0.5548], ["O", "4e", 0.143, 0.6637, 0.5986], ["O", "4e", 0.1518, 0.0513, 0.3792], ["O", "4e", 0.194, 0.1896, 0.2462], ["O", "4e", 0.2166, 0.7133, 0.2788], ["O", "4e", 0.2256, 0.5388, 0.4666], ["O", "4e", 0.4623, 0.0336, 0.6907], ["O", "4e", 0.4697, 0.2046, 0.9065], ["O", "4e", 0.4967, 0.7176, 0.9353]], "relaxed_in": "r²SCAN", "starting_structure": "a guess, made by putting other elements into another crystal's structure, and relaxing or resizing it with learned potentials"}, "ground_state": {"method": "r²SCAN", "program": "our DFT code", "energy_above_hull_meV_per_atom": 0, "magnetic_order": "none"}, "notes_on_the_results": {"notes": ["Charges from +1 to −1 were calculated, in a supercell of 120 atoms whose images lie 10.4 Å apart. There, at one mean-value k-point, away from Γ, VASP relaxed twelve defect structures with PBEsol, and then, with r²SCAN, the best at each charge that the defect held. A relaxation stops, often at its first step in the second functional, once it is predicted to gain under 4 meV more in the first or 8 meV in the second, and that gain is counted. One that runs out of steps may have up to 50 meV left. The size correction (after Kumagai and Oba) uses a static permittivity of 16 to 25 by axis. Of three sites it is on the one that is lowest at a charge of +1, by 0.19 and 0.34 eV in PBEsol. Its other charges were started only there, and on another site its levels may differ. Of the four sites that Sr has, only three were calculated.", "VASP then ran HSE06 on two of the defect's structures and on the perfect cell, with the atoms held. Those are the states that were stable in r²SCAN or might become so, with any other spin that lay lowest in PBEsol but that neither of the two could hold, and the hybrid hasn't tested any other charge. The valence-band top is the perfect cell's highest level, moved by r²SCAN's step from its k-point to the true top, and the gap of 2.4 eV is HSE06's by our DFT code. These values leave out spin–orbit coupling, which widens the ground state's gap by 0.03 eV.", "A carrier is widely spread in the hybrid. In so small a cell its exchange with itself and the size correction then make its level too deep, so that isn't settled.", "As the Fermi level rises through the gap, the defect's charge goes from +1 to 0. (+1/0) isn't settled, and came out 2.06 eV above the valence-band top and 0.30 eV below the conduction-band bottom. No negative state was found to be stable in the gap.", "Counting from the valence-band top, the study from r²SCAN's energies, in the same gap, has (+1/0) not settled.", "At a charge of +1, it has 6 O at 2.33 to 2.39 Å, where Sr had 6 O at 2.39 to 2.44 Å. At a charge of 0, with one unpaired electron, it has 6 O at 2.34 to 2.38 Å, where Sr had 6 O at 2.39 to 2.44 Å.", "At a charge of 0 a carrier has a wide orbital, which in so small a cell gains up to 0.07 eV too much by exchange with itself, so it may be bound that much less. At a charge of 0 the structure wasn't relaxed in the hybrid, and may spread the electron too far in so polar a crystal, so its level may be deeper.", "Where La has a partly filled d or f shell, its levels are less sure, since its structures and spins come from semilocal functionals, and a hybrid too can misplace such a shell. At a charge of −1 the extra electrons spread widely from each of the search's usual starting structures that settled in PBEsol, whose conduction band lies too low. So four distorted starting structures were relaxed again at a k-point where that band lies 0.20 eV higher. None gave a settled structure with those electrons localised in the gap. A DX centre isn't ruled out."], "on_the_method": {"known_error": "Twenty donors' levels were 0.13 eV from measured ones on average, but the eight deeper than 0.1 eV were 0.3 off and the worst 1.2."}}, "run_times": {"this_property": ["Our DFT code, r²SCAN single point (60 atoms, 12 k-points): 12 s on 16 vCPUs (Intel Xeon).", "Our DFT code, HSE06 single point with band energies (60 atoms, 8 k-points, bands at 3 k-points): 4.8 min on 32 vCPUs (Intel Xeon).", "Our DFT code, r²SCAN single point with band energies (60 atoms, 30 k-points, bands at 4 k-points): 33 s on 16 vCPUs (Intel Xeon).", "Our DFT code, r²SCAN DFPT Γ-point phonons, permittivity and Born charges with their ground state (60 atoms, 24 k-points, further k-points of its own for the field's response): 22 min on 16 vCPUs (Intel Xeon).", "pydefect, finite-size charge corrections, 17 runs: 2 to 4 s each on 4 vCPUs, summing to 53 s.", "Its runs, timed or not, include those on the perfect crystal, and the semilocal search for the defect's structures."]}}